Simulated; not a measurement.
{"formula": "Cd3GeCl8", "space_group": "R-3m", "property": "relaxed structure and formation energy", "method": {"name": "r²SCAN+rVV10", "program": "dft", "known_error": "On layered crystals in our tests, it missed measured formation enthalpies by 0.08 eV per atom and volumes by 1.9% on average. Its competing phases and elements may have used any of our builds. Put on one zero, their energies agreed within 0.13 meV per atom in nine of ten, but about one magnetic run in fifty ended in another state."}, "notes": ["A learned potential took the relaxation's first steps, and DFT finished it. No distortion of lower symmetry was looked for, except any that an order of spins or orbitals brings, so the crystal may be unstable against one.", "The hull is built from a list of measured and predicted phases of these elements, in the same method. Most of those were relaxed by a learned potential and then loosely by DFT, which in a few left the potential's cell as it was.", "A label such as Cl1 counts that element's sites, in the structure's order.", "The formation energy is relative to hcp Cd, diamond Ge and Cl₂ molecules.", "Our list of phases has no other structure of this formula, so none was compared.", "The gap of a halide in r²SCAN+rVV10 is typically 25 to 35% too narrow, by our tests."], "structure": {"cell": {"a": 7.699, "c": 17.469}, "sites": [["Cd", "9d", 0.5, 0, 0.5], ["Ge", "3b", 0, 0, 0.5], ["Cl", "6c", 0, 0, 0.2485], ["Cl", "18h", 0.1644, 0.8356, 0.0839]], "relaxed_in": "r²SCAN+rVV10", "before_relaxation": {"source": "a calculated one from the Alexandria database", "space_group": "R-3m", "cell": {"a": 7.842, "c": 19.059}, "sites": [["Cd", "9d", 0.5, 0, 0.5], ["Ge", "3b", 0, 0, 0.5], ["Cl", "6c", 0, 0, 0.2419], ["Cl", "18h", 0.1649, 0.8351, 0.0908]]}}, "values": {"formation_energy_eV_per_atom": -1.286, "energy_above_hull_meV_per_atom": 27, "cohesive_energy_eV_per_atom": 2.83, "band_gap_eV": 3.14, "gap_is_direct": false, "least_direct_gap_eV": 3.92, "density_g_per_cm3": 3.85, "volume_Å3_per_atom": 24.91, "magnetic_order": "none", "dimensions_of_bonding": 2, "is_polar": false, "nearest_neighbours_Å": {"Cd–Cl": 2.64, "Ge–Cl": 2.68}, "neighbours": {"Cd": "6 Cl at 2.64 Å [CdCl₆ octahedron, angles 86 to 94°]", "Ge": "6 Cl at 2.68 Å [GeCl₆ octahedron, angles 86 to 94°]", "Cl1": "3 Cd at 2.64 Å", "Cl2": "2 Cd at 2.64 Å and 1 Ge at 2.68 Å"}, "shortest_distances_of_other_pairs_Å": {"Cd–Cd": 3.85, "Cd–Ge": 3.85}, "lowest_mixture_of_other_formulas": [{"formula": "CdCl2", "space_group": "R-3m", "share_of_atoms": 0.75, "formation_energy_eV_per_atom": -1.429, "structure_is_from": "the Materials Project"}, {"formula": "GeCl4", "space_group": "P2_1/c", "share_of_atoms": 0.208, "formation_energy_eV_per_atom": -1.155, "structure_is_from": "the Materials Project"}, {"formula": "Ge", "share_of_atoms": 0.042}], "energy_above_that_mixture_meV_per_atom": 27}, "notes_on_the_results": {"notes": ["Through its 6 Cl, Cd shares edges with 4 Cd and 2 Ge. Through its 6 Cl, Ge shares edges with 6 Cd.", "The strongest bonds, judged by their lengths, form layers, and the shortest contact between those is Cl–Cl at 3.66 Å.", "No moments survive from a start with parallel spins.", "The band gap is indirect, from a point near k = (0.26, 0.48, 0.44) to Γ. The least direct gap lies at the zone-boundary point k = (0, 0, 1.5). Here k is in the reciprocal axes of the conventional cell."]}, "run_times": {"relaxation_and_ground_state": ["The learned potential PET-MAD, first guess at the structure, which DFT may not use (12 atoms): 12 s on 4 vCPUs (AMD EPYC).", "r²SCAN+rVV10 single point (12 atoms, 3×3×3 k-mesh, spin-polarised): 13 s on 4 vCPUs (Intel Xeon).", "r²SCAN+rVV10 relaxation (12 atoms, 3×3×3 k-mesh, 6 steps): 14 s on 4 vCPUs (Intel Xeon).", "r²SCAN+rVV10 relaxation (12 atoms, 5×5×5 k-mesh, 2 steps): 9 s on 16 vCPUs (Intel Xeon).", "r²SCAN+rVV10 single point with band energies (12 atoms, 50 k-points, bands at 50 k-points): 5 s on 16 vCPUs (AMD EPYC).", "r²SCAN+rVV10 single point with band energies, 2 runs (12 atoms, 50 k-points): 19 s (bands at 21 k-points) and 20 s (bands at 33 k-points) on 4 vCPUs (Intel Xeon).", "Together these used 8.9 vCPU-minutes."]}}